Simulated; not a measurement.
{"formula": "La7Pt5Ag", "space_group": "Cmcm", "property": "electric field gradients and quadrupole couplings", "method": {"name": "r²SCAN", "program": "dft", "known_error": "These runs use's own PAW data, which differ from the ground state's."}, "notes": ["The gradients are for atoms at rest. Vzz is the tensor's principal value of largest size. A coupling is the size of eQVzz/h, for the isotope's tabulated quadrupole moment Q (Stone, IAEA, INDC(NDS)-0833, 2021). A site's number counts its element's sites in the structure's order.", "Spin–orbit coupling is left out, which can move the gradients at and beside Pt. In our tests it moved some heavy elements' by next to nothing, and Bi's in Bi₂Se₃ by over half."], "caution": "Some of these results are doubtful; see the notes after them.", "values": {"sites": {"La1": {"Vzz_1e21_V_per_m2": 6.15, "asymmetry": 0.35, "isotope": "139La", "quadrupole_coupling_size_MHz": 30.6, "highest_NQR_line_MHz": 6.48}, "La2": {"Vzz_1e21_V_per_m2": 5.2, "asymmetry": 0.14, "isotope": "139La", "quadrupole_coupling_size_MHz": 25.9, "highest_NQR_line_MHz": 5.54}, "La3": {"Vzz_1e21_V_per_m2": 4.55, "asymmetry": 0.35, "isotope": "139La", "quadrupole_coupling_size_MHz": 22.7, "highest_NQR_line_MHz": 4.8}, "La4": {"Vzz_1e21_V_per_m2": 1.17, "asymmetry": 0.21, "isotope": "139La", "quadrupole_coupling_size_MHz": 5.82, "highest_NQR_line_MHz": 1.24}, "Pt1": {"Vzz_1e21_V_per_m2": 2.95, "asymmetry": 0.84, "Vzz_axis": "at 13° to its shortest bond (to La)"}, "Pt2": {"Vzz_1e21_V_per_m2": 2.53, "asymmetry": 0.07, "Vzz_axis": "towards a neighbouring La"}, "Pt3": {"Vzz_1e21_V_per_m2": -0.82, "asymmetry": 0.7, "Vzz_axis": "along c"}, "Ag": {"Vzz_1e21_V_per_m2": -3.8, "asymmetry": 0.14}}}, "structure": {"cell": {"a": 4.254, "b": 14.128, "c": 25.338}, "sites": [["La", "4c", 0, 0.4562, 0.25], ["La", "8f", 0, 0.0912, 0.6053], ["La", "8f", 0, 0.1763, 0.1718], ["La", "8f", 0, 0.3651, 0.5362], ["Pt", "4a", 0, 0, 0], ["Pt", "8f", 0, 0.2728, 0.072], ["Pt", "8f", 0, 0.4589, 0.6455], ["Ag", "4c", 0, 0.788, 0.25]], "relaxed_in": "r²SCAN", "starting_structure": "a calculated one from the Alexandria database"}, "ground_state": {"method": "r²SCAN", "program": "dft", "energy_above_hull_meV_per_atom": 32, "magnetic_order": "none"}, "notes_on_the_results": {"notes": ["At Pt1, a coarser mesh of k-points changes the gradient by 9%.", "At Pt3, a coarser mesh of k-points changes the gradient by 16%.", "By Löwdin's projections in the DFT code, Pt1's d orbitals hold 9.04 electrons, and dxy + dx²−y² − (dxz + dyz)/2 − dz² is +0.02, with z along the axis of Vzz; Pt2's d orbitals hold 9.02 electrons, and dxy + dx²−y² − (dxz + dyz)/2 − dz² is +0.03, with z along the axis of Vzz; Pt3's d orbitals hold 8.99 electrons, and dxy + dx²−y² − (dxz + dyz)/2 − dz² is 0.00, with z along the axis of Vzz. These counts move charge from anions to cations, so they compare only between sites with like neighbours, and to about 0.03 electron. A positive imbalance makes Vzz more positive, but uneven p orbitals, which aren't counted, often outweigh it.", "The gradient at Pt1, Pt2 and Pt3 is what is left of large parts that cancel.", "At La1, La2, La3, La4 and Ag, a coarser mesh of k-points may change the gradient by up to a quarter, or by 0.04 × 10²¹ V/m² where it is small.", "We haven't compared a gradient at Pt1, Pt2 and Pt3 with measurement, so the known error doesn't cover it.", "Where the asymmetry is near 1, Vzz's sign and axis say little."]}, "run_times": {"this_property": ["r²SCAN single point with electric field gradients (26 atoms, 160 k-points): 4.2 min on 16 vCPUs (Intel Xeon).", "r²SCAN single point with electric field gradients on a coarser k-mesh as a check (26 atoms, 80 k-points): 3.4 min on 4 vCPUs (Intel Xeon).", "r²SCAN single point (26 atoms, 160 k-points): 2.0 min on 16 vCPUs (Intel Xeon).", "Together these used 1.9 vCPU-hours."]}}